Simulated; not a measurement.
{"formula": "HfZr2InN", "space_group": "P4/mmm", "property": "plasma frequency and Fermi velocity", "method": {"name": "r²SCAN", "program": "The DFT code and BoltzTraP2 26.3.1", "known_error": "In our tests on 28 metals, its plasma frequencies missed the measured ones by 13% in the median and were mostly too high, most of all in the magnets Fe and FeSn, at 1.7 and 2.6 times the measured."}, "notes": ["BoltzTraP2 interpolated the bands from 3495 irreducible k-points. The sums over the Fermi surface are at 300 K, without spin–orbit coupling. The plasma frequency is Drude's, unscreened. All electrons are taken to have one mean free path λ, which isn't calculated. Correlations that make electrons heavier are left out."], "structure": {"cell": {"a": 4.601, "c": 4.292}, "sites": [["Hf", "1a", 0, 0, 0], ["Zr", "2e", 0, 0.5, 0.5], ["In", "1c", 0.5, 0.5, 0], ["N", "1b", 0, 0, 0.5]], "relaxed_in": "r²SCAN", "starting_structure": "a calculated one from the Alexandria database"}, "values": {"plasma_frequency_eV": 1.95, "rms_fermi_velocity_1e5_m_per_s": 2.01, "resistivity_times_mean_free_path_1e-16_ohm_m2": 28.2, "lowest_plasma_frequency_eV": 1.58, "highest_plasma_frequency_eV": 2.11, "resistivity_times_mean_free_path_along_best_axis_1e-16_ohm_m2": 25.1, "resistivity_times_mean_free_path_along_worst_axis_1e-16_ohm_m2": 37.5}, "ground_state": {"method": "r²SCAN", "program": "dft", "energy_above_hull_meV_per_atom": 100, "magnetic_order": "none"}, "notes_on_the_results": {"notes": ["The plasma frequency is 2.11 eV in the ab plane and 1.58 along c, with a root mean square of 1.95. On their own k-mesh, these sums have 0.66 states per eV and atom at the Fermi level.", "The resistivity times λ is 25.1 × 10⁻¹⁶ Ω m² in the ab plane and 37.5 along c, with a harmonic mean of 28.2."]}, "run_times": {"this_property": ["r²SCAN single point with band energies, 6 runs (5 atoms, 490 k-points): from 9 s (bands at 320 k-points) to 17 s (bands at 90 k-points) on 4 vCPUs, summing to 70 s.", "r²SCAN single point with band energies, 4 runs (5 atoms, 490 k-points): from 7 s (bands at 512 k-points) to 18 s (bands at 1,747 k-points) on 16 vCPUs, summing to 47 s.", "BoltzTraP2, band interpolation and Boltzmann transport, 4 runs (5 atoms, 4 bands): from 5 s (90 irreducible k-points) to 18 s (1,320 irreducible k-points) on 4 vCPUs (AMD EPYC), summing to 33 s.", "BoltzTraP2, band interpolation and Boltzmann transport (5 atoms, 4 bands, 3,495 irreducible k-points): 55 s on 32 vCPUs (Intel Xeon).", "Together these used 49 vCPU-minutes."]}}